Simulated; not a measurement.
{"material": "amorphous Sr₀.₉Si₀.₁O₁.₁ on GaN", "family": "amorphous insulators on GaN and silicon carbide", "design": {"channel": "GaN", "host": "Sr", "guest": "Si", "share": 0.1, "nitrogen": 0}, "what": "one periodic stack of amorphous Sr₀.₉Si₀.₁O₁.₁ and GaN(0001), with two interfaces", "formula": "Ga120Sr46H18N120O65Si5", "method": "Quenched from the melt with the learned potential PET-MAD, and partly relaxed in r²SCAN with the channel's inner planes held. The barriers use this stack's line-up, HSE06 edges for the channel, and dielectric-dependent PBE0 edges for the vibrating glass. The channel is two mirrored halves, whose backs are capped with hydrogen and face each other across a gap.", "check_against_measurements": {"summary": "Barriers for holes were compared with 18 photoemission values from three groups, mostly of simple oxides on GaN. A change of insulator within one group's values was 0.63 eV off, against 1.03 eV for predicting no change, but among the metal oxides alone it was hardly better than predicting no change. Barriers for electrons failed the same check (1.6 eV off, no better than no change), and oxynitrides, the interface's own dipole and the other properties are unchecked.", "properties": {"barrier for holes": {"bar": "missed, with an error in a change of 0.63 eV, where 0.5 was allowed and predicting no change gives 1.03", "least_change_taken_as_resolved": "0.65 eV"}}, "failed": {"barrier for electrons": "an error in a change of 1.63 eV, against a bar of 0.50 and 1.60 for predicting no change"}}, "known_limit": "Against 12 measured cases on GaN and SiC, ten of this method's conduction edges were within about 0.8 eV, as often high as low. MgO's was about 3 eV too low, and that of an oxide of Al and Ti 1.5 eV too high. So a change in the barrier for electrons between insulators was no better than predicting none.", "caveats": ["By our own rule, a cell is partly crystallised if its cations' strongest Bragg peak is over half a perfect crystal's. Glassy ones have 0.15 to 0.4 of it, and some lie between.", "The hybrid's gaps of these glasses can miss those of real films by about 2 eV either way. Silica's is 9.9 eV against a measured 8.9 (Afanas'ev and Stesmans, 2000), and MgO's barriers on GaN are 2.3 eV for holes and 0.1 for electrons, against a measured 1.2 and 2.8 (Supardan and colleagues, 2019)."], "quench_ps": 13.8, "partly_crystallised": false, "strongest_bragg_peak_of_the_cations": 0.172, "barriers_ev": {"electrons": 1.484, "holes": 0.08}, "r2scan_gap_at_one_k_point_ev": 1.495, "largest_force_left_ev_angstrom": 0.385, "structure_from_learned_potential": {"lattice_angstrom": [[9.567, 5.524, 0.0], [-9.567, 5.524, 0.0], [0.0, 0.0, 52.136]], "sites_fractional": [["Ga", 0.001, 0.4972, 0.5282], ["Ga", 0.1548, 0.8255, 0.5417], ["Ga", 0.0014, 0.0045, 0.541], ["Ga", 0.1761, 0.3424, 0.5402], ["Ga", 0.3406, 0.674, 0.5403], ["Ga", 0.333, 0.1616, 0.5289], ["Ga", 0.5009, 0.4858, 0.5396], ["Ga", 0.6707, 0.8269, 0.5411], ["Ga", 0.4987, 0.005, 0.5407], ["Ga", 0.6682, 0.3287, 0.5277], ["Ga", 0.8288, 0.6515, 0.5403], ["Ga", 0.8348, 0.1735, 0.54], ["N", 0.1681, 0.6676, 0.5261], ["N", 0.3256, 0.9896, 0.5262], ["N", 0.1694, 0.1712, 0.5262], ["N", 0.3422, 0.5058, 0.5268], ["N", 0.5066, 0.8402, 0.5277], ["N", 0.501, 0.3273, 0.5225], ["N", 0.6653, 0.6568, 0.5269], ["N", 0.8342, 0.0033, 0.5279], ["N", 0.6658, 0.1611, 0.5245], ["N", 0.834, 0.4961, 0.5225], ["N", 0.9923, 0.8302, 0.5277], ["N", 0.0055, 0.3314, 0.5251], ["Ga", 0.171, 0.6706, 0.4879], ["Ga", 0.3327, 0.9952, 0.4879], ["Ga", 0.1632, 0.1668, 0.4879], ["Ga", 0.3347, 0.5015, 0.4894], ["Ga", 0.502, 0.834, 0.4898], ["Ga", 0.4995, 0.3353, 0.4854], ["Ga", 0.6665, 0.666, 0.4894], ["Ga", 0.8328, 0.9991, 0.4898], ["Ga", 0.6665, 0.1618, 0.4872], ["Ga", 0.8339, 0.5028, 0.4853], ["Ga", 0.9989, 0.8333, 0.4899], ["Ga", 0.0005, 0.3296, 0.4874], ["N", 0.0, 0.5, 0.4761], ["N", 0.1667, 0.8333, 0.4761], ["N", 0.0, 0.0, 0.4761], ["N", 0.1667, 0.3333, 0.4761], ["N", 0.3333, 0.6667, 0.4761], ["N", 0.3333, 0.1667, 0.4761], ["N", 0.5, 0.5, 0.4761], ["N", 0.6667, 0.8333, 0.4761], ["N", 0.5, 0.0, 0.4761], ["N", 0.6667, 0.3333, 0.4761], ["N", 0.8333, 0.6667, 0.4761], ["N", 0.8333, 0.1667, 0.4761], ["Ga", 0.0, 0.5, 0.4385], ["Ga", 0.1667, 0.8333, 0.4385], ["Ga", 0.0, 0.0, 0.4385], ["Ga", 0.1667, 0.3333, 0.4385], ["Ga", 0.3333, 0.6667, 0.4385], ["Ga", 0.3333, 0.1667, 0.4385], ["Ga", 0.5, 0.5, 0.4385], ["Ga", 0.6667, 0.8333, 0.4385], ["Ga", 0.5, 0.0, 0.4385], ["Ga", 0.6667, 0.3333, 0.4385], ["Ga", 0.8333, 0.6667, 0.4385], ["Ga", 0.8333, 0.1667, 0.4385], ["N", 0.1667, 0.6667, 0.4263], ["N", 0.3333, 1.0, 0.4263], ["N", 0.1667, 0.1667, 0.4263], ["N", 0.3333, 0.5, 0.4263], ["N", 0.5, 0.8333, 0.4263], ["N", 0.5, 0.3333, 0.4263], ["N", 0.6667, 0.6667, 0.4263], ["N", 0.8333, 1.0, 0.4263], ["N", 0.6667, 0.1667, 0.4263], ["N", 0.8333, 0.5, 0.4263], ["N", 0.0, 0.8333, 0.4263], ["N", 1.0, 0.3333, 0.4263], ["Ga", 0.1667, 0.6667, 0.3887], ["Ga", 0.3333, 1.0, 0.3887], ["Ga", 0.1667, 0.1667, 0.3887], ["Ga", 0.3333, 0.5, 0.3887], ["Ga", 0.5, 0.8333, 0.3887], ["Ga", 0.5, 0.3333, 0.3887], ["Ga", 0.6667, 0.6667, 0.3887], ["Ga", 0.8333, 1.0, 0.3887], ["Ga", 0.6667, 0.1667, 0.3887], ["Ga", 0.8333, 0.5, 0.3887], ["Ga", 0.0, 0.8333, 0.3887], ["Ga", 1.0, 0.3333, 0.3887], ["N", 0.0, 0.5, 0.3764], ["N", 0.1667, 0.8333, 0.3764], ["N", 0.0, 0.0, 0.3764], ["N", 0.1667, 0.3333, 0.3764], ["N", 0.3333, 0.6667, 0.3764], ["N", 0.3333, 0.1667, 0.3764], ["N", 0.5, 0.5, 0.3764], ["N", 0.6667, 0.8333, 0.3764], ["N", 0.5, 0.0, 0.3764], ["N", 0.6667, 0.3333, 0.3764], ["N", 0.8333, 0.6667, 0.3764], ["N", 0.8333, 0.1667, 0.3764], ["Ga", 0.0, 0.5, 0.3389], ["Ga", 0.1667, 0.8333, 0.3389], ["Ga", 0.0, 0.0, 0.3389], ["Ga", 0.1667, 0.3333, 0.3389], ["Ga", 0.3333, 0.6667, 0.3389], ["Ga", 0.3333, 0.1667, 0.3389], ["Ga", 0.5, 0.5, 0.3389], ["Ga", 0.6667, 0.8333, 0.3389], ["Ga", 0.5, 0.0, 0.3389], ["Ga", 0.6667, 0.3333, 0.3389], ["Ga", 0.8333, 0.6667, 0.3389], ["Ga", 0.8333, 0.1667, 0.3389], ["N", 0.1667, 0.6667, 0.3266], ["N", 0.3333, 1.0, 0.3266], ["N", 0.1667, 0.1667, 0.3266], ["N", 0.3333, 0.5, 0.3266], ["N", 0.5, 0.8333, 0.3266], ["N", 0.5, 0.3333, 0.3266], ["N", 0.6667, 0.6667, 0.3266], ["N", 0.8333, 1.0, 0.3266], ["N", 0.6667, 0.1667, 0.3266], ["N", 0.8333, 0.5, 0.3266], ["N", 0.0, 0.8333, 0.3266], ["N", 1.0, 0.3333, 0.3266], ["H", 0.3333, 1.0, 0.3071], ["H", 0.1667, 0.1667, 0.3071], ["H", 0.3333, 0.5, 0.3071], ["H", 0.5, 0.8333, 0.3071], ["H", 0.6667, 0.6667, 0.3071], ["H", 0.6667, 0.1667, 0.3071], ["H", 0.8333, 0.5, 0.3071], ["H", 0.0, 0.8333, 0.3071], ["H", 1.0, 0.3333, 0.3071], ["Ga", 0.9998, 0.4953, 0.9993], ["Ga", 0.1822, 0.8428, 0.9962], ["Ga", 0.0035, 0.9987, 0.0006], ["Ga", 0.164, 0.3311, 0.0013], ["Ga", 0.3324, 0.6669, 0.0062], ["Ga", 0.3364, 0.1753, 0.9997], ["Ga", 0.5045, 0.5184, 0.002], ["Ga", 0.6547, 0.811, 0.0], ["Ga", 0.5102, 0.0043, 0.9987], ["Ga", 0.666, 0.3381, 0.9958], ["Ga", 0.8413, 0.6728, 0.0], ["Ga", 0.8346, 0.1631, 0.9996], ["N", 0.1667, 0.6693, 0.0121], ["N", 0.3453, 0.01, 0.0107], ["N", 0.1677, 0.1669, 0.0134], ["N", 0.3295, 0.4987, 0.0133], ["N", 0.501, 0.8352, 0.0124], ["N", 0.5009, 0.344, 0.011], ["N", 0.6765, 0.6666, 0.0152], ["N", 0.8264, 0.9885, 0.0105], ["N", 0.6711, 0.1721, 0.011], ["N", 0.8341, 0.5, 0.011], ["N", 0.0131, 0.8371, 0.0117], ["N", 0.9978, 0.3282, 0.0128], ["Ga", 0.1643, 0.6673, 0.0499], ["Ga", 0.3345, 0.0009, 0.0489], ["Ga", 0.1671, 0.1663, 0.0503], ["Ga", 0.3327, 0.4982, 0.0511], ["Ga", 0.5019, 0.8357, 0.0505], ["Ga", 0.501, 0.3345, 0.0491], ["Ga", 0.6687, 0.667, 0.0513], ["Ga", 0.8326, 0.9984, 0.0491], ["Ga", 0.6675, 0.1686, 0.0489], ["Ga", 0.8324, 0.4994, 0.0487], ["Ga", 0.0021, 0.8335, 0.0492], ["Ga", 0.9993, 0.3327, 0.0499], ["N", 0.0, 0.5, 0.0621], ["N", 0.1667, 0.8333, 0.0621], ["N", 0.0, 0.0, 0.0621], ["N", 0.1667, 0.3333, 0.0621], ["N", 0.3333, 0.6667, 0.0621], ["N", 0.3333, 0.1667, 0.0621], ["N", 0.5, 0.5, 0.0621], ["N", 0.6667, 0.8333, 0.0621], ["N", 0.5, 0.0, 0.0621], ["N", 0.6667, 0.3333, 0.0621], ["N", 0.8333, 0.6667, 0.0621], ["N", 0.8333, 0.1667, 0.0621], ["Ga", 0.0, 0.5, 0.0996], ["Ga", 0.1667, 0.8333, 0.0996], ["Ga", 0.0, 0.0, 0.0996], ["Ga", 0.1667, 0.3333, 0.0996], ["Ga", 0.3333, 0.6667, 0.0996], ["Ga", 0.3333, 0.1667, 0.0996], ["Ga", 0.5, 0.5, 0.0996], ["Ga", 0.6667, 0.8333, 0.0996], ["Ga", 0.5, 0.0, 0.0996], ["Ga", 0.6667, 0.3333, 0.0996], ["Ga", 0.8333, 0.6667, 0.0996], ["Ga", 0.8333, 0.1667, 0.0996], ["N", 0.1667, 0.6667, 0.1119], ["N", 0.3333, 1.0, 0.1119], ["N", 0.1667, 0.1667, 0.1119], ["N", 0.3333, 0.5, 0.1119], ["N", 0.5, 0.8333, 0.1119], ["N", 0.5, 0.3333, 0.1119], ["N", 0.6667, 0.6667, 0.1119], ["N", 0.8333, 1.0, 0.1119], ["N", 0.6667, 0.1667, 0.1119], ["N", 0.8333, 0.5, 0.1119], ["N", 0.0, 0.8333, 0.1119], ["N", 1.0, 0.3333, 0.1119], ["Ga", 0.1667, 0.6667, 0.1494], ["Ga", 0.3333, 1.0, 0.1494], ["Ga", 0.1667, 0.1667, 0.1494], ["Ga", 0.3333, 0.5, 0.1494], ["Ga", 0.5, 0.8333, 0.1494], ["Ga", 0.5, 0.3333, 0.1494], ["Ga", 0.6667, 0.6667, 0.1494], ["Ga", 0.8333, 1.0, 0.1494], ["Ga", 0.6667, 0.1667, 0.1494], ["Ga", 0.8333, 0.5, 0.1494], ["Ga", 0.0, 0.8333, 0.1494], ["Ga", 1.0, 0.3333, 0.1494], ["N", 0.0, 0.5, 0.1617], ["N", 0.1667, 0.8333, 0.1617], ["N", 0.0, 0.0, 0.1617], ["N", 0.1667, 0.3333, 0.1617], ["N", 0.3333, 0.6667, 0.1617], ["N", 0.3333, 0.1667, 0.1617], ["N", 0.5, 0.5, 0.1617], ["N", 0.6667, 0.8333, 0.1617], ["N", 0.5, 0.0, 0.1617], ["N", 0.6667, 0.3333, 0.1617], ["N", 0.8333, 0.6667, 0.1617], ["N", 0.8333, 0.1667, 0.1617], ["Ga", 0.0, 0.5, 0.1993], ["Ga", 0.1667, 0.8333, 0.1993], ["Ga", 0.0, 0.0, 0.1993], ["Ga", 0.1667, 0.3333, 0.1993], ["Ga", 0.3333, 0.6667, 0.1993], ["Ga", 0.3333, 0.1667, 0.1993], ["Ga", 0.5, 0.5, 0.1993], ["Ga", 0.6667, 0.8333, 0.1993], ["Ga", 0.5, 0.0, 0.1993], ["Ga", 0.6667, 0.3333, 0.1993], ["Ga", 0.8333, 0.6667, 0.1993], ["Ga", 0.8333, 0.1667, 0.1993], ["N", 0.1667, 0.6667, 0.2115], ["N", 0.3333, 1.0, 0.2115], ["N", 0.1667, 0.1667, 0.2115], ["N", 0.3333, 0.5, 0.2115], ["N", 0.5, 0.8333, 0.2115], ["N", 0.5, 0.3333, 0.2115], ["N", 0.6667, 0.6667, 0.2115], ["N", 0.8333, 1.0, 0.2115], ["N", 0.6667, 0.1667, 0.2115], ["N", 0.8333, 0.5, 0.2115], ["N", 0.0, 0.8333, 0.2115], ["N", 1.0, 0.3333, 0.2115], ["H", 0.3333, 1.0, 0.2311], ["H", 0.1667, 0.1667, 0.2311], ["H", 0.3333, 0.5, 0.2311], ["H", 0.5, 0.8333, 0.2311], ["H", 0.6667, 0.6667, 0.2311], ["H", 0.6667, 0.1667, 0.2311], ["H", 0.8333, 0.5, 0.2311], ["H", 0.0, 0.8333, 0.2311], ["H", 1.0, 0.3333, 0.2311], ["O", 0.4436, 0.1955, 0.8909], ["Sr", 0.4557, 0.5863, 0.5946], ["Sr", 0.1179, 0.0639, 0.8257], ["Sr", 0.8732, 0.5307, 0.7709], ["Sr", 0.9885, 0.2092, 0.6022], ["O", 0.6807, 0.8039, 0.5756], ["O", 0.2883, 0.0672, 0.6251], ["Sr", 0.8821, 0.8771, 0.9336], ["Sr", 0.2919, 0.5224, 0.7222], ["O", 0.8021, 0.4879, 0.6892], ["O", 0.8218, 0.5785, 0.572], ["Sr", 0.5834, 0.1133, 0.6553], ["Sr", 0.0252, 0.6207, 0.7095], ["O", 0.2657, 0.9739, 0.8605], ["Sr", 0.021, 0.2778, 0.7726], ["Si", 0.9688, 0.2197, 0.8539], ["Sr", 0.674, 0.3388, 0.5903], ["O", 0.1187, 0.4533, 0.6879], ["O", 0.4864, 0.8847, 0.6337], ["Sr", 0.4524, 0.7282, 0.9366], ["O", 0.7181, 0.3244, 0.8009], ["O", 0.1692, 0.3175, 0.966], ["O", 0.5539, 0.9922, 0.9629], ["O", 0.9738, 0.303, 0.8269], ["O", 0.4217, 0.9433, 0.897], ["Sr", 0.1256, 0.9568, 0.6603], ["O", 0.7722, 0.1523, 0.687], ["O", 0.1454, 0.1807, 0.9238], ["O", 0.0844, 0.1371, 0.6742], ["O", 0.328, 0.9354, 0.7464], ["O", 0.8137, 0.649, 0.9118], ["Sr", 0.7266, 0.2929, 0.7192], ["O", 0.6973, 0.3585, 0.6332], ["Sr", 0.6899, 0.0411, 0.886], ["O", 0.0559, 0.5488, 0.9093], ["O", 0.4225, 0.4613, 0.6946], ["O", 0.5246, 0.9282, 0.7959], ["O", 0.8513, 0.0526, 0.8499], ["Sr", 0.2659, 0.4812, 0.8313], ["Sr", 0.3019, 0.8773, 0.8199], ["Sr", 0.32, 0.331, 0.8894], ["O", 0.0949, 0.431, 0.6248], ["Sr", 0.3234, 0.8943, 0.6042], ["Sr", 0.5198, 0.135, 0.7718], ["Sr", 0.9048, 0.3667, 0.6564], ["O", 0.4654, 0.0548, 0.7023], ["O", 0.9083, 0.2696, 0.8778], ["O", 0.5398, 0.3265, 0.7432], ["Sr", 0.0849, 0.8993, 0.7627], ["O", 0.4835, 0.5674, 0.9107], ["O", 0.5333, 0.6593, 0.9742], ["Sr", 0.0143, 0.6672, 0.9437], ["Sr", 0.8327, 0.9788, 0.661], ["O", 0.8318, 0.2302, 0.5726], ["O", 0.7705, 0.4929, 0.8568], ["Sr", 0.3523, 0.2329, 0.7108], ["O", 0.0329, 0.0382, 0.5753], ["O", 0.6947, 0.9325, 0.9296], ["O", 0.5507, 0.7284, 0.7474], ["Sr", 0.7113, 0.1234, 0.8203], ["Sr", 0.6617, 0.6204, 0.7202], ["Sr", 0.5553, 0.3191, 0.8353], ["Si", 0.7004, 0.065, 0.9458], ["Sr", 0.2788, 0.1909, 0.5901], ["O", 0.8895, 0.7018, 0.7422], ["O", 0.1852, 0.8939, 0.7023], ["O", 0.0379, 0.0325, 0.9656], ["O", 0.1269, 0.7989, 0.5758], ["O", 0.5439, 0.0934, 0.8551], ["O", 0.8372, 0.1443, 0.9639], ["Sr", 0.2385, 0.376, 0.6581], ["Sr", 0.0969, 0.5399, 0.5877], ["O", 0.482, 0.4045, 0.5714], ["O", 0.6656, 0.7927, 0.6875], ["O", 0.4693, 0.5438, 0.6368], ["O", 0.7077, 0.1735, 0.924], ["O", 0.077, 0.7305, 0.7952], ["Sr", 0.3611, 0.7305, 0.7697], ["Sr", 0.4509, 0.7055, 0.6652], ["O", 0.8341, 0.7051, 0.9659], ["O", 0.7968, 0.1204, 0.6302], ["O", 0.7761, 0.1001, 0.7488], ["O", 0.3338, 0.6952, 0.5748], ["Sr", 0.9587, 0.5222, 0.8297], ["O", 0.8988, 0.8103, 0.6399], ["Sr", 0.8139, 0.4187, 0.8963], ["O", 0.4555, 0.4567, 0.8502], ["Sr", 0.7369, 0.9072, 0.7748], ["O", 0.6271, 0.3279, 0.9618], ["O", 0.3137, 0.1872, 0.9638], ["O", 0.341, 0.1401, 0.8013], ["Si", 0.1684, 0.179, 0.9542], ["O", 0.3453, 0.7759, 0.7102], ["Sr", 0.0147, 0.3401, 0.9332], ["Sr", 0.4427, 0.106, 0.938], ["Sr", 0.1954, 0.7361, 0.8827], ["Sr", 0.6887, 0.5562, 0.6551], ["Sr", 0.3682, 0.3417, 0.7732], ["O", 0.2077, 0.6561, 0.8431], ["O", 0.1276, 0.2457, 0.8568], ["O", 0.1858, 0.3652, 0.5746], ["O", 0.1983, 0.274, 0.7389], ["Si", 0.4151, 0.0535, 0.876], ["Sr", 0.6256, 0.5284, 0.9437], ["Sr", 0.6483, 0.9799, 0.5979], ["Sr", 0.6174, 0.9346, 0.7161], ["Si", 0.3293, 0.9153, 0.7149], ["O", 0.2657, 0.4835, 0.7851], ["Sr", 0.6613, 0.6181, 0.8747], ["Sr", 0.994, 0.2234, 0.7103], ["O", 0.5, 0.0611, 0.5739], ["Sr", 0.9116, 0.803, 0.5952], ["O", 0.9887, 0.0326, 0.7873], ["O", 0.226, 0.8534, 0.9622], ["O", 0.9724, 0.4344, 0.742], ["O", 0.016, 0.4879, 0.9654]]}, "structure_after_r2scan": {"lattice_angstrom": [[9.567, 5.524, 0.0], [-9.567, 5.524, 0.0], [0.0, 0.0, 52.136]], "sites_fractional": [["Ga", 0.0034, 0.4982, 0.5315], ["Ga", 0.1521, 0.8199, 0.542], ["Ga", 0.0054, 0.0073, 0.5415], ["Ga", 0.1686, 0.3393, 0.5395], ["Ga", 0.3478, 0.6717, 0.5405], ["Ga", 0.3355, 0.1685, 0.534], ["Ga", 0.493, 0.4814, 0.5379], ["Ga", 0.6755, 0.8356, 0.5406], ["Ga", 0.4946, 0.0063, 0.5402], ["Ga", 0.6706, 0.3298, 0.5295], ["Ga", 0.8192, 0.6536, 0.5413], ["Ga", 0.8304, 0.1739, 0.539], ["N", 0.1728, 0.6664, 0.5267], ["N", 0.3208, 0.9921, 0.527], ["N", 0.1707, 0.1726, 0.5261], ["N", 0.3364, 0.5012, 0.526], ["N", 0.5079, 0.8435, 0.5275], ["N", 0.5034, 0.3269, 0.5226], ["N", 0.6582, 0.6587, 0.5268], ["N", 0.8388, 0.0076, 0.5274], ["N", 0.6614, 0.1602, 0.5239], ["N", 0.8366, 0.5003, 0.5247], ["N", 0.9898, 0.8279, 0.5284], ["N", 0.0004, 0.3313, 0.5245], ["Ga", 0.1707, 0.6696, 0.4886], ["Ga", 0.3316, 0.9974, 0.4889], ["Ga", 0.1653, 0.1671, 0.4886], ["Ga", 0.3334, 0.5007, 0.489], ["Ga", 0.5021, 0.835, 0.4898], ["Ga", 0.4989, 0.3335, 0.4859], ["Ga", 0.6655, 0.6663, 0.4894], ["Ga", 0.8342, 0.0005, 0.4897], ["Ga", 0.6659, 0.1627, 0.4871], ["Ga", 0.8348, 0.5031, 0.4867], ["Ga", 0.9985, 0.8332, 0.4903], ["Ga", 0.0002, 0.331, 0.4876], ["N", 0.0, 0.5, 0.4761], ["N", 0.1667, 0.8333, 0.4761], ["N", 0.0, 0.0, 0.4761], ["N", 0.1667, 0.3333, 0.4761], ["N", 0.3333, 0.6667, 0.4761], ["N", 0.3333, 0.1667, 0.4761], ["N", 0.5, 0.5, 0.4761], ["N", 0.6667, 0.8333, 0.4761], ["N", 0.5, 0.0, 0.4761], ["N", 0.6667, 0.3333, 0.4761], ["N", 0.8333, 0.6667, 0.4761], ["N", 0.8333, 0.1667, 0.4761], ["Ga", 0.0, 0.5, 0.4385], ["Ga", 0.1667, 0.8333, 0.4385], ["Ga", 0.0, 0.0, 0.4385], ["Ga", 0.1667, 0.3333, 0.4385], ["Ga", 0.3333, 0.6667, 0.4385], ["Ga", 0.3333, 0.1667, 0.4385], ["Ga", 0.5, 0.5, 0.4385], ["Ga", 0.6667, 0.8333, 0.4385], ["Ga", 0.5, 0.0, 0.4385], ["Ga", 0.6667, 0.3333, 0.4385], ["Ga", 0.8333, 0.6667, 0.4385], ["Ga", 0.8333, 0.1667, 0.4385], ["N", 0.1667, 0.6667, 0.4263], ["N", 0.3333, 1.0, 0.4263], ["N", 0.1667, 0.1667, 0.4263], ["N", 0.3333, 0.5, 0.4263], ["N", 0.5, 0.8333, 0.4263], ["N", 0.5, 0.3333, 0.4263], ["N", 0.6667, 0.6667, 0.4263], ["N", 0.8333, 1.0, 0.4263], ["N", 0.6667, 0.1667, 0.4263], ["N", 0.8333, 0.5, 0.4263], ["N", 0.0, 0.8333, 0.4263], ["N", 1.0, 0.3333, 0.4263], ["Ga", 0.1667, 0.6667, 0.3887], ["Ga", 0.3333, 1.0, 0.3887], ["Ga", 0.1667, 0.1667, 0.3887], ["Ga", 0.3333, 0.5, 0.3887], ["Ga", 0.5, 0.8333, 0.3887], ["Ga", 0.5, 0.3333, 0.3887], ["Ga", 0.6667, 0.6667, 0.3887], ["Ga", 0.8333, 1.0, 0.3887], ["Ga", 0.6667, 0.1667, 0.3887], ["Ga", 0.8333, 0.5, 0.3887], ["Ga", 0.0, 0.8333, 0.3887], ["Ga", 1.0, 0.3333, 0.3887], ["N", 0.0, 0.5, 0.3764], ["N", 0.1667, 0.8333, 0.3764], ["N", 0.0, 0.0, 0.3764], ["N", 0.1667, 0.3333, 0.3764], ["N", 0.3333, 0.6667, 0.3764], ["N", 0.3333, 0.1667, 0.3764], ["N", 0.5, 0.5, 0.3764], ["N", 0.6667, 0.8333, 0.3764], ["N", 0.5, 0.0, 0.3764], ["N", 0.6667, 0.3333, 0.3764], ["N", 0.8333, 0.6667, 0.3764], ["N", 0.8333, 0.1667, 0.3764], ["Ga", 0.0, 0.5, 0.3389], ["Ga", 0.1667, 0.8333, 0.3389], ["Ga", 0.0, 0.0, 0.3389], ["Ga", 0.1667, 0.3333, 0.3389], ["Ga", 0.3333, 0.6667, 0.3389], ["Ga", 0.3333, 0.1667, 0.3389], ["Ga", 0.5, 0.5, 0.3389], ["Ga", 0.6667, 0.8333, 0.3389], ["Ga", 0.5, 0.0, 0.3389], ["Ga", 0.6667, 0.3333, 0.3389], ["Ga", 0.8333, 0.6667, 0.3389], ["Ga", 0.8333, 0.1667, 0.3389], ["N", 0.1667, 0.6667, 0.3266], ["N", 0.3333, 1.0, 0.3266], ["N", 0.1667, 0.1667, 0.3266], ["N", 0.3333, 0.5, 0.3266], ["N", 0.5, 0.8333, 0.3266], ["N", 0.5, 0.3333, 0.3266], ["N", 0.6667, 0.6667, 0.3266], ["N", 0.8333, 1.0, 0.3266], ["N", 0.6667, 0.1667, 0.3266], ["N", 0.8333, 0.5, 0.3266], ["N", 0.0, 0.8333, 0.3266], ["N", 1.0, 0.3333, 0.3266], ["H", 0.3333, 1.0, 0.3071], ["H", 0.1667, 0.1667, 0.3071], ["H", 0.3333, 0.5, 0.3071], ["H", 0.5, 0.8333, 0.3071], ["H", 0.6667, 0.6667, 0.3071], ["H", 0.6667, 0.1667, 0.3071], ["H", 0.8333, 0.5, 0.3071], ["H", 0.0, 0.8333, 0.3071], ["H", 1.0, 0.3333, 0.3071], ["Ga", 0.0001, 0.4963, 0.9992], ["Ga", 0.1802, 0.8376, 0.9963], ["Ga", 0.0008, 0.9966, 0.0009], ["Ga", 0.1605, 0.3294, 0.0015], ["Ga", 0.3457, 0.6673, 0.0018], ["Ga", 0.3319, 0.1729, 1.0], ["Ga", 0.4965, 0.5097, 0.004], ["Ga", 0.651, 0.8157, 0.0008], ["Ga", 0.5075, 0.0058, 0.9994], ["Ga", 0.6657, 0.3416, 0.9958], ["Ga", 0.8358, 0.6744, 0.0001], ["Ga", 0.8322, 0.1632, 0.9994], ["N", 0.1737, 0.6667, 0.011], ["N", 0.341, 0.0083, 0.0107], ["N", 0.1646, 0.1655, 0.0136], ["N", 0.3249, 0.4945, 0.014], ["N", 0.501, 0.8405, 0.0135], ["N", 0.4982, 0.3396, 0.0117], ["N", 0.6678, 0.6654, 0.0146], ["N", 0.8259, 0.9896, 0.0109], ["N", 0.6702, 0.1748, 0.0109], ["N", 0.8336, 0.5036, 0.011], ["N", 0.0105, 0.835, 0.0118], ["N", 0.9951, 0.3275, 0.0128], ["Ga", 0.167, 0.6671, 0.0488], ["Ga", 0.3338, 0.0004, 0.0488], ["Ga", 0.1668, 0.1666, 0.0502], ["Ga", 0.3314, 0.4989, 0.0511], ["Ga", 0.5003, 0.8351, 0.0505], ["Ga", 0.5004, 0.3333, 0.0494], ["Ga", 0.6681, 0.6671, 0.0512], ["Ga", 0.8324, 0.9987, 0.0491], ["Ga", 0.6673, 0.1687, 0.0487], ["Ga", 0.8326, 0.4999, 0.0486], ["Ga", 0.0022, 0.8333, 0.0491], ["Ga", 0.9989, 0.3328, 0.0498], ["N", 0.0, 0.5, 0.0621], ["N", 0.1667, 0.8333, 0.0621], ["N", 0.0, 0.0, 0.0621], ["N", 0.1667, 0.3333, 0.0621], ["N", 0.3333, 0.6667, 0.0621], ["N", 0.3333, 0.1667, 0.0621], ["N", 0.5, 0.5, 0.0621], ["N", 0.6667, 0.8333, 0.0621], ["N", 0.5, 0.0, 0.0621], ["N", 0.6667, 0.3333, 0.0621], ["N", 0.8333, 0.6667, 0.0621], ["N", 0.8333, 0.1667, 0.0621], ["Ga", 0.0, 0.5, 0.0996], ["Ga", 0.1667, 0.8333, 0.0996], ["Ga", 0.0, 0.0, 0.0996], ["Ga", 0.1667, 0.3333, 0.0996], ["Ga", 0.3333, 0.6667, 0.0996], ["Ga", 0.3333, 0.1667, 0.0996], ["Ga", 0.5, 0.5, 0.0996], ["Ga", 0.6667, 0.8333, 0.0996], ["Ga", 0.5, 0.0, 0.0996], ["Ga", 0.6667, 0.3333, 0.0996], ["Ga", 0.8333, 0.6667, 0.0996], ["Ga", 0.8333, 0.1667, 0.0996], ["N", 0.1667, 0.6667, 0.1119], ["N", 0.3333, 1.0, 0.1119], ["N", 0.1667, 0.1667, 0.1119], ["N", 0.3333, 0.5, 0.1119], ["N", 0.5, 0.8333, 0.1119], ["N", 0.5, 0.3333, 0.1119], ["N", 0.6667, 0.6667, 0.1119], ["N", 0.8333, 1.0, 0.1119], ["N", 0.6667, 0.1667, 0.1119], ["N", 0.8333, 0.5, 0.1119], ["N", 0.0, 0.8333, 0.1119], ["N", 1.0, 0.3333, 0.1119], ["Ga", 0.1667, 0.6667, 0.1494], ["Ga", 0.3333, 1.0, 0.1494], ["Ga", 0.1667, 0.1667, 0.1494], ["Ga", 0.3333, 0.5, 0.1494], ["Ga", 0.5, 0.8333, 0.1494], ["Ga", 0.5, 0.3333, 0.1494], ["Ga", 0.6667, 0.6667, 0.1494], ["Ga", 0.8333, 1.0, 0.1494], ["Ga", 0.6667, 0.1667, 0.1494], ["Ga", 0.8333, 0.5, 0.1494], ["Ga", 0.0, 0.8333, 0.1494], ["Ga", 1.0, 0.3333, 0.1494], ["N", 0.0, 0.5, 0.1617], ["N", 0.1667, 0.8333, 0.1617], ["N", 0.0, 0.0, 0.1617], ["N", 0.1667, 0.3333, 0.1617], ["N", 0.3333, 0.6667, 0.1617], ["N", 0.3333, 0.1667, 0.1617], ["N", 0.5, 0.5, 0.1617], ["N", 0.6667, 0.8333, 0.1617], ["N", 0.5, 0.0, 0.1617], ["N", 0.6667, 0.3333, 0.1617], ["N", 0.8333, 0.6667, 0.1617], ["N", 0.8333, 0.1667, 0.1617], ["Ga", 0.0, 0.5, 0.1993], ["Ga", 0.1667, 0.8333, 0.1993], ["Ga", 0.0, 0.0, 0.1993], ["Ga", 0.1667, 0.3333, 0.1993], ["Ga", 0.3333, 0.6667, 0.1993], ["Ga", 0.3333, 0.1667, 0.1993], ["Ga", 0.5, 0.5, 0.1993], ["Ga", 0.6667, 0.8333, 0.1993], ["Ga", 0.5, 0.0, 0.1993], ["Ga", 0.6667, 0.3333, 0.1993], ["Ga", 0.8333, 0.6667, 0.1993], ["Ga", 0.8333, 0.1667, 0.1993], ["N", 0.1667, 0.6667, 0.2115], ["N", 0.3333, 1.0, 0.2115], ["N", 0.1667, 0.1667, 0.2115], ["N", 0.3333, 0.5, 0.2115], ["N", 0.5, 0.8333, 0.2115], ["N", 0.5, 0.3333, 0.2115], ["N", 0.6667, 0.6667, 0.2115], ["N", 0.8333, 1.0, 0.2115], ["N", 0.6667, 0.1667, 0.2115], ["N", 0.8333, 0.5, 0.2115], ["N", 0.0, 0.8333, 0.2115], ["N", 1.0, 0.3333, 0.2115], ["H", 0.3333, 1.0, 0.2311], ["H", 0.1667, 0.1667, 0.2311], ["H", 0.3333, 0.5, 0.2311], ["H", 0.5, 0.8333, 0.2311], ["H", 0.6667, 0.6667, 0.2311], ["H", 0.6667, 0.1667, 0.2311], ["H", 0.8333, 0.5, 0.2311], ["H", 0.0, 0.8333, 0.2311], ["H", 1.0, 0.3333, 0.2311], ["O", 0.4418, 0.2068, 0.8911], ["Sr", 0.5318, 0.6021, 0.5926], ["Sr", 0.0958, 0.0706, 0.8262], ["Sr", 0.8016, 0.5046, 0.7693], ["Sr", 0.9394, 0.1763, 0.5997], ["O", 0.7122, 0.8381, 0.5749], ["O", 0.2307, 0.0668, 0.6272], ["Sr", 0.8766, 0.8883, 0.9329], ["Sr", 0.2863, 0.5192, 0.72], ["O", 0.7853, 0.4724, 0.6893], ["O", 0.7685, 0.5842, 0.5737], ["Sr", 0.5618, 0.0911, 0.6555], ["Sr", 0.9993, 0.6121, 0.7128], ["O", 0.2516, 0.9878, 0.8618], ["Sr", 0.0073, 0.2855, 0.7727], ["Si", 0.9521, 0.225, 0.857], ["Sr", 0.6664, 0.3245, 0.5906], ["O", 0.1074, 0.441, 0.6875], ["O", 0.4178, 0.8554, 0.6325], ["Sr", 0.4265, 0.7344, 0.9348], ["O", 0.6883, 0.321, 0.8021], ["O", 0.16, 0.3149, 0.966], ["O", 0.5432, 0.9958, 0.9636], ["O", 0.9528, 0.3177, 0.8319], ["O", 0.4039, 0.9484, 0.8979], ["Sr", 0.085, 0.9302, 0.6625], ["O", 0.7511, 0.1385, 0.6856], ["O", 0.136, 0.1738, 0.9241], ["O", 0.041, 0.1041, 0.6778], ["O", 0.288, 0.9723, 0.7468], ["O", 0.8013, 0.656, 0.9125], ["Sr", 0.7045, 0.2718, 0.7193], ["O", 0.6648, 0.3288, 0.6341], ["Sr", 0.6728, 0.041, 0.8867], ["O", 0.0448, 0.5555, 0.9102], ["O", 0.4071, 0.4348, 0.6927], ["O", 0.5067, 0.9361, 0.7945], ["O", 0.8334, 0.0595, 0.8515], ["Sr", 0.2407, 0.4864, 0.8346], ["Sr", 0.282, 0.884, 0.8212], ["Sr", 0.3068, 0.3333, 0.8898], ["O", 0.0668, 0.3732, 0.6269], ["Sr", 0.2947, 0.9296, 0.6041], ["Sr", 0.4859, 0.1398, 0.7748], ["Sr", 0.889, 0.3534, 0.6582], ["O", 0.4443, 0.0388, 0.7048], ["O", 0.8983, 0.2651, 0.8832], ["O", 0.5438, 0.347, 0.7457], ["Sr", 0.0471, 0.895, 0.765], ["O", 0.4658, 0.5707, 0.9118], ["O", 0.4962, 0.6677, 0.9763], ["Sr", 0.9941, 0.6615, 0.9448], ["Sr", 0.7978, 0.9563, 0.661], ["O", 0.8129, 0.2348, 0.5704], ["O", 0.7562, 0.5029, 0.8574], ["Sr", 0.3377, 0.2215, 0.7161], ["O", 0.0489, 0.0416, 0.5753], ["O", 0.6784, 0.9301, 0.9297], ["O", 0.5265, 0.7045, 0.7481], ["Sr", 0.6992, 0.1272, 0.8206], ["Sr", 0.6391, 0.6065, 0.7196], ["Sr", 0.5331, 0.3218, 0.8369], ["Si", 0.6883, 0.0629, 0.9462], ["Sr", 0.2642, 0.2477, 0.5985], ["O", 0.8637, 0.6986, 0.7417], ["O", 0.1634, 0.8725, 0.7013], ["O", 0.0335, 0.0304, 0.9661], ["O", 0.1176, 0.7663, 0.5757], ["O", 0.5278, 0.0933, 0.8553], ["O", 0.8274, 0.1364, 0.964], ["Sr", 0.2076, 0.3303, 0.6598], ["Sr", 0.1556, 0.5486, 0.5953], ["O", 0.4503, 0.3835, 0.5689], ["O", 0.6102, 0.7682, 0.6847], ["O", 0.4243, 0.5016, 0.631], ["O", 0.6937, 0.1739, 0.9254], ["O", 0.051, 0.7533, 0.7996], ["Sr", 0.3436, 0.7226, 0.7706], ["Sr", 0.4066, 0.6665, 0.6595], ["O", 0.8183, 0.7166, 0.967], ["O", 0.7447, 0.076, 0.628], ["O", 0.7662, 0.0844, 0.7442], ["O", 0.3798, 0.6882, 0.5749], ["Sr", 0.9419, 0.5403, 0.8281], ["O", 0.8561, 0.7796, 0.6398], ["Sr", 0.8023, 0.4242, 0.8959], ["O", 0.4386, 0.4661, 0.8516], ["Sr", 0.717, 0.9064, 0.7738], ["O", 0.6234, 0.3448, 0.9624], ["O", 0.3078, 0.1878, 0.9643], ["O", 0.3261, 0.1659, 0.8037], ["Si", 0.1613, 0.1771, 0.9544], ["O", 0.3135, 0.7708, 0.7231], ["Sr", 0.0028, 0.3383, 0.9319], ["Sr", 0.4442, 0.1205, 0.9373], ["Sr", 0.167, 0.7491, 0.8835], ["Sr", 0.6549, 0.5204, 0.6567], ["Sr", 0.3606, 0.3687, 0.7758], ["O", 0.1884, 0.6687, 0.8444], ["O", 0.1105, 0.2485, 0.8584], ["O", 0.1506, 0.3581, 0.5732], ["O", 0.1892, 0.2881, 0.7406], ["Si", 0.4028, 0.0603, 0.8765], ["Sr", 0.6122, 0.5415, 0.9437], ["Sr", 0.5866, 0.9338, 0.5972], ["Sr", 0.5852, 0.9143, 0.7156], ["Si", 0.3006, 0.9125, 0.7186], ["O", 0.2394, 0.4863, 0.7884], ["Sr", 0.645, 0.6259, 0.8751], ["Sr", 0.9687, 0.2028, 0.7121], ["O", 0.4883, 0.0602, 0.5734], ["Sr", 0.9175, 0.8091, 0.5959], ["O", 0.9587, 0.0405, 0.7887], ["O", 0.2142, 0.8404, 0.9622], ["O", 0.9257, 0.4199, 0.744], ["O", 0.9961, 0.478, 0.9653]]}, "definitions": "The barrier for holes is the channel's valence edge less the insulator's, and that for electrons is the insulator's conduction edge less the channel's. By our own rule, the glass's valence edge passes over one filled level for every 20 anions, which in oxides usually puts it 0.2 to 0.7 eV under the highest, and with nitrogen can put it further. Its conduction edge passes over up to as many empty levels that are spread over fewer than ten atoms.", "run_times": ["r²SCAN and HSE06 on the channel's crystal (4 atoms): 11 s on 16 vCPUs (Intel Xeon).", "melt, quench and vibrations of the glass with PET-MAD, 6 runs (103 atoms): 1,619 to 1,664 s each on 4 vCPUs (AMD EPYC).", "r²SCAN relaxation of the glass in the DFT code, 6 runs (103 atoms): 164 to 720 s each on 16 vCPUs (AMD EPYC, Intel Xeon).", "levels of the glass in the DFT code, once with HSE06 and twice with dielectric-dependent PBE0, 6 runs (103 atoms): 266 to 634 s each on 16 vCPUs (AMD EPYC, Intel Xeon).", "melt and quench of the insulator on the channel with PET-MAD, 10 runs (284 atoms): 746 to 1,723 s each on 16 vCPUs (AMD EPYC, Intel Xeon).", "r²SCAN relaxation of the stack in the DFT code, 10 runs (374 atoms): 569 to 1,271 s each on 16 vCPUs (AMD EPYC, Intel Xeon)."]}